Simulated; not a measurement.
{"formula": "Na2SrLaF8", "space_group": "I-4m2", "property": "Bader charges", "method": {"name": "r²SCAN, with Bader's analysis of the density", "program": "our DFT code", "known_error": "In our tests on over 100 crystals, our DFT code's and VASP's mean charges of an element differed by 0.01 e in the median, and by about 0.3 e at most, in perchlorates, where our DFT code's match a calculation with all the electrons."}, "notes": ["A Bader charge is not an oxidation state: in a salt it's usually smaller, and in an alloy it also counts how the atoms share the space.", "Our own script averages the atoms' charges, and gives any maximum of the density on a bond between two like atoms of a non-metal or metalloid to those atoms.", "Electrons between the atoms, as in an electride, count as an atom's unless the density has a maximum there.", "The remaining notes are on the crystal's structure and ground state.", "r²SCAN can give a metal moments that are too large, or that the real one lacks, and can choose the wrong order."], "caution": "The crystal's structure or ground state is in some doubt; see the notes after the results.", "structure": {"cell": {"a": 5.596, "c": 11.547}, "sites": [["Na", "2a", 0, 0, 0], ["Na", "2c", 0, 0.5, 0.25], ["Sr", "2b", 0, 0, 0.5], ["La", "2d", 0, 0.5, 0.75], ["F", "16j", 0.2455, 0.251, 0.8725]], "relaxed_in": "r²SCAN", "starting_structure": "a calculated one from the Alexandria database"}, "values": {"mean_charges_e": {"Na": 0.92, "Sr": 1.72, "La": 2.36, "F": -0.74}, "mean_basin_volumes_Å3": {"Na": 8.5, "Sr": 16.1, "La": 17.8, "F": 16.0}}, "ground_state": {"method": "r²SCAN", "program": "our DFT code", "energy_above_hull_meV_per_atom": 94, "magnetic_order": "ferromagnetic", "kind_of_order_is_decided_in_this_method": false}, "notes_on_the_results": {"notes": ["The remaining notes are on the crystal's structure and ground state.", "The magnetic order is undecided, since a rougher run with opposed spins, which are slight within the atomic spheres, ended near or below parallel spins and wasn't followed up.", "The ground state's Fermi level lies about 0.2 eV below a gap of about 7.4 eV, with 1 hole between them for every 12 atoms. The crystal's carriers and moments are those of holes in its anions' p bands. A functional without exact exchange spreads such holes too far, and so can a hybrid on the same symmetric structure. A real crystal would probably trap them, on single anions or in bonds between two, and not be a magnetic metal."]}, "run_times": {"this_property": ["Our DFT code, r²SCAN single point with Bader charges (12 atoms, 600 k-points, spin-polarised): 42 s on 16 vCPUs (Intel Xeon)."]}}